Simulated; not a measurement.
{"formula": "Mg8Pt2Cu", "space_group": "C2/m", "property": "plasma frequency and Fermi velocity", "method": {"name": "r²SCAN", "program": "The DFT code and BoltzTraP2 26.3.1", "known_error": "In our tests on 28 metals, its plasma frequencies missed the measured ones by 13% in the median and were mostly too high, most of all in the magnets Fe and FeSn, at 1.7 and 2.6 times the measured."}, "notes": ["BoltzTraP2 interpolated the bands from 6344 irreducible k-points. The sums over the Fermi surface are at 300 K, without spin–orbit coupling. The plasma frequency is Drude's, unscreened. All electrons are taken to have one mean free path λ, which isn't calculated. Correlations that make electrons heavier are left out."], "values": {"plasma_frequency_eV": 6.02, "rms_fermi_velocity_1e5_m_per_s": 8.75, "resistivity_times_mean_free_path_1e-16_ohm_m2": 12.4, "lowest_plasma_frequency_eV": 5.43, "highest_plasma_frequency_eV": 6.36, "resistivity_times_mean_free_path_along_best_axis_1e-16_ohm_m2": 11.1, "resistivity_times_mean_free_path_along_worst_axis_1e-16_ohm_m2": 15.3}, "structure": {"cell": {"a": 15.346, "b": 4.472, "c": 6.373, "beta": 111.44}, "sites": [["Mg", "4i", 0.1032, 0, 0.4448], ["Mg", "4i", 0.1663, 0, 0.94], ["Mg", "4i", 0.305, 0, 0.7185], ["Mg", "4i", 0.4772, 0, 0.2282], ["Pt", "4i", 0.3196, 0, 0.3154], ["Cu", "2a", 0, 0, 0]], "relaxed_in": "r²SCAN", "starting_structure": "a calculated one from the Alexandria database"}, "ground_state": {"method": "r²SCAN", "program": "dft", "energy_above_hull_meV_per_atom": 50, "magnetic_order": "none"}, "notes_on_the_results": {"notes": ["The plasma frequency is 6.36 eV along b, 6.23 at 6° from c and 5.43 at 6° from the normal to the bc plane, with a root mean square of 6.02. On their own k-mesh, these sums have 0.34 states per eV and atom at the Fermi level.", "The resistivity times λ is 11.1 × 10⁻¹⁶ Ω m² along b, 11.5 at 8° from c and 15.3 at 8° from the normal to the bc plane, with a harmonic mean of 12.4."]}, "run_times": {"this_property": ["r²SCAN single point with band energies, 14 runs (11 atoms, 243 k-points): from 10 s (bands at 304 k-points) to 34 s (bands at 1,269 k-points) on 16 vCPUs (AMD EPYC), summing to 4.6 min.", "BoltzTraP2, band interpolation and Boltzmann transport, 4 runs (11 atoms, 7 bands): from 13 s (112 irreducible k-points) to 36 s (2,118 irreducible k-points) on 4 vCPUs (AMD EPYC), summing to 77 s.", "BoltzTraP2, band interpolation and Boltzmann transport (11 atoms, 7 bands, 6,344 irreducible k-points): 3.2 min on 32 vCPUs (AMD EPYC).", "Together these used 3.0 vCPU-hours."]}}